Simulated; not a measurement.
{"formula": "SnCl2", "space_group": "Pnma", "property": "band gap", "method": {"name": "HSE06, without phonons or spin–orbit coupling, but for the values that name the coupling", "program": "dft", "known_error": "In our tests on 31 oxides and halides of Zn, Cd, Ga, In, Ge, Sn or Sb, HSE06's gap was nearly always narrower than the measured one, by 0.55 eV on average."}, "notes": ["HSE06's band edges were sought on its k-mesh, at points where the ground state's bands lie at or near their edges, and where its own levels pointed to a narrower gap. So a place that symmetry doesn't fix is usually taken from those bands, and is only rough.", "The change that spin–orbit coupling makes to the gap is from HSE06 made self-consistent with it.", "Coordinates of k are in the reciprocal axes of the conventional cell."], "structure": {"cell": {"a": 7.827, "b": 4.316, "c": 9.304}, "sites": [["Sn", "4c", 0.2305, 0.25, 0.0708], ["Cl", "4c", 0.0226, 0.25, 0.8479], ["Cl", "4c", 0.143, 0.25, 0.4223]], "relaxed_in": "r²SCAN+rVV10", "starting_structure": "a measured one from the Crystallography Open Database"}, "values": {"band_gap_eV": 3.91, "gap_type": "indirect", "valence_top_at": "near k = (0, 0.33, 0)", "conduction_bottom_at": "zone-boundary point k = (0.5, 0, 0.5)", "least_direct_gap_eV": 4.16, "least_direct_gap_at": "near k = (0.43, 0, 0.22)", "band_gap_with_spin_orbit_eV": 3.86, "least_direct_gap_with_spin_orbit_eV": 4.1}, "measured": ["Measured: band gap 3.9 eV (300 K, diffuse reflectance).", "Measured: band gap 3.9 eV."], "ground_state": {"method": "r²SCAN+rVV10", "program": "dft", "energy_above_hull_meV_per_atom": 0, "band_gap_eV": 3.37, "band_gap_with_spin_orbit_eV": 3.31, "magnetic_order": "none"}, "run_times": {"this_property": ["HSE06 single point with band energies, 2 runs (12 atoms): 17 s (16 k-points, bands at 4 k-points) and 20 s (20 k-points, bands at 6 k-points) on 16 vCPUs (AMD EPYC).", "HSE06+SOC single point with band energies (12 atoms, 16 k-points, bands at 4 k-points): 1.9 min on 16 vCPUs (AMD EPYC).", "Together these used 41 vCPU-minutes."]}}